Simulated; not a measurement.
{"property": "XPS core-level shifts at a defect", "host": "4H-SiC", "formula": "SiC", "space_group": "P6_3mc", "defect": "F on a site of C next to Sc on a site of Si", "symbol": "F_C–Sc_Si(+2)", "charge": 2, "series": ["Core-level shifts of F in 4H-SiC", "Core-level shifts of Sc in 4H-SiC", "Core-level shifts of the host's atoms around a guest on a site of C next to Sc on a site of Si in 4H-SiC"], "method": "Every value is calculated by DFT, and not measured, in the plane-wave PAW program VASP 6.6.1. The cell has 160 sites, on a lattice from r²SCAN in our DFT code, with one mean-value k-point, a cutoff of 410 eV and the PAW files C, F, Sc_sv and Si_GW. The start is the lowest state of this charge in an earlier search of many sites, shapes and spins, in r²SCAN and HSE06. Its relaxation is in the meta-GGA r²SCAN, as a closed shell. That state's bonds, charges and core levels are used to choose at most three atoms, within 5.5 Å of the defect. On that structure, r²SCAN, the screened hybrid HSE06 and the GGA PBEsol give each one's binding energy as the difference of two total energies (ΔSCF), without and with a whole core hole. Its electron leaves the cell, the valence electrons relax, and the atoms and the other core electrons are held. The hole has no spin, and there is no spin–orbit coupling. Such an energy holds a constant of the PAW file, so only its shift is given, from a reference in the same supercell. Our own code aligns each cell with the perfect one by its far atoms' core levels, and takes out the potential of a charged defect's images, as Kumagai and Oba's point charges (Phys. Rev. B 89, 195205) in the crystal's calculated static permittivity. Bader charges are from critic2, with the smooth valence density summed in the whole density's basins, so they can differ from all-electron ones. The warm-ups start from neutral atoms' density, which in a charged cell draws a harmless warning from VASP's mixer (BRMIX).", "definitions": "A positive shift is to a higher binding energy. It's that between two peaks of one sample, with one Fermi level, in the limit of few defects. A defect that moves the Fermi level also moves all the peaks together, which isn't counted. A charged defect's own potential is counted, with no screening by free carriers or by a nearby defect of the other sign. The initial-state part is from the Kohn–Sham core level in the ground state, and the screening part is the rest, which is negative where the electrons screen the hole better than at the reference. The final state is the one that an SCF with a closed shell reached, and there are no satellites, widths or intensities. Few atoms lie beside a dilute defect, so a shift doesn't show that its peak could be seen. A small v is a vacancy.", "lab_check": "This method missed its lab check, whose mark was a mean miss of 25%. On 36 shifts of a host's atom with one or two known bonds changed, r²SCAN's mean miss was 0.63 eV, or 56% of the measured shifts' mean size (59% in HSE06 and 52% in PBEsol). Of the 34 that were measured at 0.3 eV or more, it gave 33 the right sign and 1 almost no shift, but it gave the smaller shift of Si–H in silicon the wrong sign. All are lines of O, C, Si, Ge or As, so no metal's line was checked, and none was measured at a lone defect in a bulk crystal. They are of the same bond at a surface, at an interface or in a film, where its strain, screening and charge differ. Our shift was too large in 13 of the 14 where our defect was charged (mostly O–H), and too small in 15 of the 22 where it was neutral. On 6 shifts between two forms of a guest, mostly in heavily doped or implanted samples, r²SCAN's mean miss was 2.55 eV (89%), with every sign right. Most of that miss is from two shifts in SiO₂ between forms of opposite charge, which it made about 2.5 times too large.", "known_error": "In our tests in r²SCAN, a cell about twice as large moved 35 shifts at 16 charged defects by a mean 0.02 eV (1.5% of their mean size) and at most 0.08, and 12 shifts at 6 neutral ones by a mean 0.04 eV (6%) and at most 0.15, at a deep defect in silicon. A cutoff of 600 eV with harder PAW files for the light elements moved 20 shifts by a mean 0.01 eV (0.7%). Like atoms' core levels in the perfect cells differ by up to 0.04 eV, and mostly by under 0.01, so a shift of under 0.1 eV means little. Searching 61 defects again, with three times the random moves, found a lower state at 7 of their 183 stable charges (4%).", "lines": [{"line": "F 1s", "atom": "F1", "which": "the defect's own F", "neighbours_in_r²SCAN": "3 Si at 1.87 to 2.35 Å and 1 Sc at 2.09 Å", "Bader_charge_in_r²SCAN_e": -0.91, "against": "the line of F_C(+1) in the same crystal", "shift_eV": {"r²SCAN": 1.02, "HSE06": 1.11, "PBEsol": 0.92}, "agreement_between_methods": "The three methods agree on the sign. They span 0.19 eV, or 19% of their mean size.", "parts_in_r²SCAN_eV": {"initial_state": 1.24, "screening": -0.22}, "alignment_and_images_included_in_r²SCAN_eV": 0.32, "reference_sites_in_r²SCAN": [{"neighbours": "2 Si at 1.79 to 1.80 Å", "Bader_charge_e": -0.99}]}, {"line": "Sc 2p", "atom": "Sc2", "which": "the defect's own Sc", "neighbours_in_r²SCAN": "3 C at 2.08 to 2.14 Å and 1 F at 2.09 Å", "Bader_charge_in_r²SCAN_e": 1.74, "against": "the line of Sc_Si(-1) in the same crystal", "shift_eV": {"r²SCAN": 2.03, "HSE06": 2.04, "PBEsol": 1.95}, "agreement_between_methods": "The three methods agree on the sign. They span 0.09 eV, or 4% of their mean size.", "parts_in_r²SCAN_eV": {"initial_state": 2.11, "screening": -0.08}, "alignment_and_images_included_in_r²SCAN_eV": 0.99, "reference_sites_in_r²SCAN": [{"neighbours": "4 C at 2.11 to 2.14 Å", "Bader_charge_e": 1.7}]}, {"line": "C 1s", "atom": "C4", "which": "the C whose bonds the defect changes most, or one of several such, which is on or near a site of its own, 2.1 Å from the nearest part of the defect", "neighbours_in_r²SCAN": "3 Si at 1.83 to 1.84 Å and 1 Sc at 2.08 Å", "Bader_charge_in_r²SCAN_e": -2.6, "against": "the line of C on the same kind of site in the perfect crystal", "shift_eV": {"r²SCAN": -0.24, "HSE06": -0.26, "PBEsol": -0.19}, "shift_from_the_mean_line_of_all_its_sites_eV": {"r²SCAN": -0.27, "HSE06": -0.29, "PBEsol": -0.22}, "agreement_between_methods": "The three methods agree on the sign. They span 0.07 eV, or 30% of their mean size.", "parts_in_r²SCAN_eV": {"initial_state": -0.17, "screening": -0.07}, "alignment_and_images_included_in_r²SCAN_eV": 0.63, "reference_sites_in_r²SCAN": [{"is_this_atom's": true, "share": 0.5, "neighbours": "4 Si at 1.88 to 1.90 Å", "Bader_charge_e": -2.73, "shift_from_the_mean_eV": -0.03}, {"share": 0.5, "neighbours": "4 Si at 1.89 Å", "Bader_charge_e": -2.73, "shift_from_the_mean_eV": 0.03}]}], "structure_in_r²SCAN": {"shape": "One F lies 0.38 Å from a 4-fold site of C, with 3 Si at 1.87 to 2.35 Å and 1 Sc at 2.09 Å. One Sc lies on a 4-fold site of Si, with 3 C at 2.08 to 2.14 Å and 1 F at 2.09 Å. Those two atoms are 2.09 Å apart. The site of C that holds F is of kind 1 of 2, which has 4 Si at 1.88 to 1.90 Å in the perfect crystal. The site of Si that holds Sc is of kind 1 of 2, which has 4 C at 1.88 to 1.89 Å in the perfect crystal.", "largest_force_eV_per_Å": 0.04, "triplet_above_the_closed_shell_at_this_structure_and_k_point_eV": 2.1, "nearest_and_most_shifted_atoms": {"columns": "atom, x, y and z (Å from the defect's middle), Bader charge (e), and initial-state shift (eV; C 1s, F 1s, Sc 2p and Si 2p) from its own site in the perfect crystal, or for one of the defect's own atoms from its reference", "rows": ["F1 0.832 0.587 -0.240 -0.91 +1.24", "Sc2 -0.831 -0.587 0.240 +1.74 +2.11", "Si3 0.652 2.313 0.449 +2.78 +1.87", "C4 -0.920 -2.591 -0.324 -2.60 -0.17", "C5 -2.609 0.352 -0.318 -2.59 -0.13", "C6 -0.907 -0.615 2.374 -2.61 -0.09", "Si7 2.489 -0.785 0.499 +2.66 +1.82", "Si8 0.637 0.285 -2.561 +2.64 +1.76", "C9 2.187 2.964 -0.262 -2.73 +0.97", "C10 0.628 2.044 2.255 -2.73 +1.04", "C11 3.727 0.279 -0.262 -2.72 +1.18", "C12 -0.914 2.921 -0.267 -2.73 +1.12", "C13 -0.921 -0.623 -2.720 -2.71 +1.46", "C14 0.629 2.070 -2.803 -2.73 +1.15", "Si15 -0.916 -2.471 -2.155 +2.75 +0.57", "Si16 -2.516 0.304 -2.153 +2.75 +0.57", "C17 2.161 -0.616 2.269 -2.73 +1.20", "C18 2.179 -0.621 -2.793 -2.72 +1.22", "C19 2.141 -2.387 -0.269 -2.71 +1.36"]}, "references": {"F_C(+1)": "One F lies 0.86 Å from a 4-fold site of C, with 2 Si at 1.79 to 1.80 Å. The site of C that holds F is of kind 2 of 2, which has 4 Si at 1.89 Å in the perfect crystal.", "Sc_Si(-1)": "One Sc lies on a 4-fold site of Si, with 4 C at 2.11 to 2.14 Å. The site of Si that holds Sc is of kind 1 of 2, which has 4 C at 1.88 to 1.89 Å in the perfect crystal."}, "primitive_cell_Å": ["3.0779 0.0000 0.0000", "-1.5390 2.6655 0.0000", "0.0000 0.0000 10.0772"], "supercell_matrix": [[0, 4, 0], [2, -1, -1], [-5, -2, 0]], "nearest_image_Å": 12.3}, "run_times": ["r²SCAN relaxation in VASP, with core levels and a triplet's single point, 3 runs (160 atoms): 446 to 719 s each on 16 vCPUs (AMD EPYC).", "r²SCAN relaxation of the perfect cell in VASP, with core levels and Bader charges (160 atoms): 369 s on 16 vCPUs (AMD EPYC).", "r²SCAN single point in VASP, and its Bader charges in critic2, 4 runs (160 atoms): 177 to 266 s each on 16 vCPUs (AMD EPYC, Intel Xeon).", "r²SCAN single points without a core hole and with each, in VASP, from a semilocal warm-up, 4 runs (160 atoms): 423 to 1,434 s each on 16 vCPUs (AMD EPYC).", "HSE06 single point without a core hole, in VASP, from a semilocal warm-up, 4 runs (160 atoms): 336 to 671 s each on 16 vCPUs (AMD EPYC, Intel Xeon).", "HSE06 single point with a core hole, in VASP, from a semilocal warm-up, 7 runs (160 atoms): 462 to 872 s each on 16 vCPUs (AMD EPYC).", "PBEsol single points without a core hole and with each, in VASP, from a semilocal warm-up, 4 runs (160 atoms): 192 to 514 s each on 16 vCPUs (AMD EPYC).", "PBEsol single point without a core hole, in VASP, from a semilocal warm-up (160 atoms): 72 s on 16 vCPUs (AMD EPYC)."]}